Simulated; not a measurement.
{"formula": "NbPd2", "space_group": "Immm", "property": "electron–phonon coupling and superconductivity", "method": {"name": "Harmonic phonons and their coupling to the electrons by linear response in r²SCAN, without spin–orbit coupling, and then the isotropic Eliashberg equations, with an assumed μ* of 0.13, the conventional value (arXiv:cond-mat/9604124), which we take at the phonons' root mean square energy", "program": "dft", "known_error": "In our tests on 39 superconductors it gave 0.3 to 5.5 times the measured transition temperature, and typically 1.3 times, on 20 its λ was typically 1.5 times the value inferred from experiment, and a few metals that hardly superconduct, or don't, got transitions of up to 12 K."}, "notes": ["The mesh of phonons stands for a supercell 11 Å wide. The electrons' smearing of 0.4 eV, with which the phonons were calculated, can hide a weak charge-density wave. For the sums over the Fermi surface, the phonons and their coupling were interpolated onto a much denser mesh.", "A transition temperature of zero means that none was found down to 0.1 K.", "Our own script gets the gap at 0 K, which is Δ and not 2Δ, from the isotropic transition by Mitrović's fit, the coherence length from that gap, and the penetration depth from λ and the plasma energy, as means over directions for a crystal without defects."], "caution": "Some of these results are doubtful; see the notes after them.", "structure": {"cell": {"a": 2.827, "b": 3.93, "c": 8.41}, "sites": [["Nb", "2a", 0, 0, 0], ["Pd", "4i", 0, 0, 0.3336]], "relaxed_in": "r²SCAN", "starting_structure": "a calculated one from the Materials Project"}, "values": {"electron_phonon_coupling_lambda": 0.4, "lambda_by_the_element_that_moves": {"Nb": 0.14, "Pd": 0.26}, "three_lowest_branches_share_of_lambda_percent": 44, "most_strongly_coupled_share_of_the_zone_that_gives_half_of_lambda_percent": 39, "superconducting_temperature_K": 0.31, "superconducting_temperature_at_other_mu_star_K": {"0.10": 0.73, "0.16": 0}, "superconducting_temperature_anisotropic_K": 0.58, "superconducting_temperature_by_mcmillans_formula_K": 0.35, "superconducting_temperature_by_allen_and_dynes_formula_K": 0.35, "superconducting_gap_meV": 0.046, "london_penetration_depth_nm": 39, "coherence_length_nm": 2000, "sommerfeld_coefficient_with_phonon_enhancement_mJ_per_K2_per_mol_of_formula_units": 5.8, "states_of_both_spins_at_fermi_level_per_eV_per_atom": 0.58, "plasma_energy_eV": 6.0, "root_mean_square_fermi_speed_1e6_m_per_s": 0.61, "coupling_weighted_logarithmic_mean_phonon_energy_meV": 16, "coupling_weighted_root_mean_square_phonon_energy_meV": 18, "lambda_times_mean_square_phonon_energy_meV2": 130, "phonon_energy_below_which_half_of_lambda_lies_meV": 17, "highest_phonon_energy_meV": 30}, "ground_state": {"method": "r²SCAN", "program": "dft", "energy_above_hull_meV_per_atom": 0, "magnetic_order": "none"}, "notes_on_the_results": {"notes": ["The anisotropic transition temperature is from equations that let the gap vary over the Fermi surface, and follow the density of states away from the Fermi level. At a quarter of that temperature, the middle 90% of the states at the Fermi level have gaps of 0.039 to 0.121 meV, a spread of 115% of their mean. With a transition under 1 K, that spread is unsure, and isn't among the values.", "With an eighth of the points on the mesh for the Fermi surface, λ comes out 2% higher, and the transition within 0.1 K. The full mesh's density of states is within 3% of the converged one. The phonons' own mesh wasn't refined. At q = (0, 0.5, 0.5) and q = (0.5, 0, 0.5) in the reciprocal axes of the cell that is given, where a distortion would double the primitive cell, the phonons are merely interpolated, so an instability there could be missed."]}, "run_times": {"this_property": ["r²SCAN single point (3 atoms, 192 k-points): 4 s on 4 vCPUs (AMD EPYC).", "r²SCAN relaxation (3 atoms, 960 k-points, 5 steps): 11 s on 4 vCPUs (AMD EPYC).", "r²SCAN relaxation (3 atoms, 4,608 k-points, 4 steps): 10 s on 16 vCPUs (AMD EPYC).", "r²SCAN DFPT electron–phonon coupling with its ground state, Boltzmann resistivity and Eliashberg equations (3 atoms, 864 k-points, 32-point q-mesh, 16,384-point fine k- and q-mesh): 49 min on 60 vCPUs (Intel Xeon).", "Together these used 49 vCPU-hours."]}}